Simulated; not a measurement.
{"series": "The ions of MCl2(CO)2, in the gas", "what_changes": "the central atom, M", "about": "These values are gathered from the members' own records, and the series may have further members that aren't given here. A pair of members is compared in the methods that have both. The methods disagree on it if two put it in opposite orders, each by more than any stated margin, and it's otherwise too close to tell if one is within that margin. Signs are counted likewise. A percentage is null where the mean size is within the margin. Agreement between methods doesn't show that they're right.", "quantities": [{"quantity": "the vertical ionisation energy, in eV", "methods_and_checks": ["Single points in PySCF, in a triple-zeta basis with diffuse functions (quadruple zeta for CCSD(T)), on ωB97X-D3(BJ) structures, with a shared spin–orbit shift and, unless the value is vertical, zero-point energy. A member may never have been made. The check that follows covers only the members that are marked as within it. On 24 measured vertical ionisation energies of transition metals' compounds (d⁰ and d¹⁰ halides and oxides, metallocenes and two carbonyls), ωB97M-V is off by a mean of 0.22 eV (2.3%), which passes the limit of 5% that was set beforehand, as do its trends."], "members": [{"member": "MoCl2(CO)2", "ωB97M-V": 8.74, "PBE0-D3(BJ)": 8.78, "r²SCAN-D4": 8.69, "B2GP-PLYP-D3(BJ)": 8.65, "CCSD(T)": 8.66}, {"member": "FeCl2(CO)2", "ωB97M-V": 9.39, "PBE0-D3(BJ)": 9.17, "r²SCAN-D4": 8.97, "B2GP-PLYP-D3(BJ)": 9.23, "CCSD(T)": 9.08}, {"member": "RuCl2(CO)2", "ωB97M-V": 9.68, "PBE0-D3(BJ)": 9.51, "r²SCAN-D4": 9.36, "B2GP-PLYP-D3(BJ)": 9.53, "CCSD(T)": 9.63}, {"member": "PtCl2(CO)2", "ωB97M-V": 10.23, "PBE0-D3(BJ)": 10.03, "r²SCAN-D4": 9.91, "B2GP-PLYP-D3(BJ)": 10.15, "CCSD(T)": 10.25}], "agreement": {"margin": 0.05, "all methods": {"on_each_member's_sign": {"agree": 4, "disagree": 0}, "on_each_pair's_order": {"agree": 6, "disagree": 0}}, "PBE0-D3(BJ) against ωB97M-V": {"on_each_member's_sign": {"agree": 4, "disagree": 0}, "on_each_pair's_order": {"agree": 6, "disagree": 0}, "mean_difference": -0.138, "mean_absolute_difference_as_percent_of_the_mean_size": 1.7, "mean_absolute_difference_in_changes_between_members_as_percent_of_their_mean_size": 17.0}, "r²SCAN-D4 against ωB97M-V": {"on_each_member's_sign": {"agree": 4, "disagree": 0}, "on_each_pair's_order": {"agree": 6, "disagree": 0}, "mean_difference": -0.278, "mean_absolute_difference_as_percent_of_the_mean_size": 2.9, "mean_absolute_difference_in_changes_between_members_as_percent_of_their_mean_size": 23.3}, "B2GP-PLYP-D3(BJ) against ωB97M-V": {"on_each_member's_sign": {"agree": 4, "disagree": 0}, "on_each_pair's_order": {"agree": 6, "disagree": 0}, "mean_difference": -0.12, "mean_absolute_difference_as_percent_of_the_mean_size": 1.3, "mean_absolute_difference_in_changes_between_members_as_percent_of_their_mean_size": 6.3}, "CCSD(T) against ωB97M-V": {"on_each_member's_sign": {"agree": 4, "disagree": 0}, "on_each_pair's_order": {"agree": 6, "disagree": 0}, "mean_difference": -0.105, "mean_absolute_difference_as_percent_of_the_mean_size": 1.2, "mean_absolute_difference_in_changes_between_members_as_percent_of_their_mean_size": 21.4}}}, {"quantity": "the adiabatic ionisation energy, in eV", "methods_and_checks": ["Single points in PySCF, in a triple-zeta basis with diffuse functions (quadruple zeta for CCSD(T)), on ωB97X-D3(BJ) structures, with a shared spin–orbit shift and, unless the value is vertical, zero-point energy. A member may never have been made. Each ion has the lowest form that any start reached. Other isomers weren't searched for, and may lie lower. The check that follows covers only the members that are marked as within it. On 23 measured adiabatic ionisation energies of transition metals' compounds (small oxides, carbonyls, Cp compounds and three monofluorides), ωB97M-V is off by a mean of 0.22 eV (2.9%), which passes the limit of 5% that was set beforehand, as do its trends."], "members": [{"member": "MoCl2(CO)2", "ωB97M-V": 8.3, "PBE0-D3(BJ)": 8.45, "r²SCAN-D4": 8.47, "B2GP-PLYP-D3(BJ)": 8.34, "CCSD(T)": 8.34}, {"member": "FeCl2(CO)2", "note": "The methods disagree on the spin of FeCl2(CO)2⁺: the quartet is lower in r²SCAN-D4, by up to 0.03 eV. The relaxed FeCl2(CO)2⁺ is taken as the sextet in every method.", "ωB97M-V": 9.16, "PBE0-D3(BJ)": 8.97, "r²SCAN-D4": 8.8, "B2GP-PLYP-D3(BJ)": 9.01, "CCSD(T)": 8.89}, {"member": "RuCl2(CO)2", "note": "The methods disagree on the spin of RuCl2(CO)2⁺: the quartet is lower in ωB97M-V, by up to 0.07 eV. The relaxed RuCl2(CO)2⁺ is taken as the doublet in every method.", "ωB97M-V": 9.38, "PBE0-D3(BJ)": 9.33, "r²SCAN-D4": 9.31, "B2GP-PLYP-D3(BJ)": 9.41, "CCSD(T)": 9.44}, {"member": "PtCl2(CO)2", "ωB97M-V": 9.71, "PBE0-D3(BJ)": 9.65, "r²SCAN-D4": 9.64, "B2GP-PLYP-D3(BJ)": 9.71, "CCSD(T)": 9.75}], "agreement": {"margin": 0.05, "all methods": {"on_each_member's_sign": {"agree": 4, "disagree": 0}, "on_each_pair's_order": {"agree": 6, "disagree": 0}}, "PBE0-D3(BJ) against ωB97M-V": {"on_each_member's_sign": {"agree": 4, "disagree": 0}, "on_each_pair's_order": {"agree": 6, "disagree": 0}, "mean_difference": -0.0375, "mean_absolute_difference_as_percent_of_the_mean_size": 1.2, "mean_absolute_difference_in_changes_between_members_as_percent_of_their_mean_size": 23.1}, "r²SCAN-D4 against ωB97M-V": {"on_each_member's_sign": {"agree": 4, "disagree": 0}, "on_each_pair's_order": {"agree": 6, "disagree": 0}, "mean_difference": -0.0825, "mean_absolute_difference_as_percent_of_the_mean_size": 1.8, "mean_absolute_difference_in_changes_between_members_as_percent_of_their_mean_size": 35.7}, "B2GP-PLYP-D3(BJ) against ωB97M-V": {"on_each_member's_sign": {"agree": 4, "disagree": 0}, "on_each_pair's_order": {"agree": 6, "disagree": 0}, "mean_difference": -0.02, "mean_absolute_difference_as_percent_of_the_mean_size": 0.6, "mean_absolute_difference_in_changes_between_members_as_percent_of_their_mean_size": 13.5}, "CCSD(T) against ωB97M-V": {"on_each_member's_sign": {"agree": 4, "disagree": 0}, "on_each_pair's_order": {"agree": 6, "disagree": 0}, "mean_difference": -0.0325, "mean_absolute_difference_as_percent_of_the_mean_size": 1.1, "mean_absolute_difference_in_changes_between_members_as_percent_of_their_mean_size": 22.2}}}, {"quantity": "the adiabatic electron affinity, in eV", "methods_and_checks": ["Single points in PySCF, in a triple-zeta basis with diffuse functions (quadruple zeta for CCSD(T)), on ωB97X-D3(BJ) structures, with a shared spin–orbit shift and, unless the value is vertical, zero-point energy. A member may never have been made. Each ion has the lowest form that any start reached. Other isomers weren't searched for, and may lie lower. The check that follows covers only the members that are marked as within it. On 36 measured adiabatic electron affinities of transition metals' compounds (mostly oxides and carbonyls, with only two halides), ωB97M-V is off by a mean of 0.20 eV (9.8%), which passes the limit of 12% that was set beforehand, as do its trends."], "members": [{"member": "MoCl2(CO)2", "ωB97M-V": 2.74, "PBE0-D3(BJ)": 2.82, "r²SCAN-D4": 2.83, "B2GP-PLYP-D3(BJ)": 3.04, "CCSD(T)": 2.97}, {"member": "FeCl2(CO)2", "note": "In the reference determinant of CCSD(T), FeCl2(CO)2⁻ is a mixture of spins (⟨S²⟩ is 4.16, against 3.75 for a pure quartet), which makes CCSD(T) and B2GP-PLYP-D3(BJ) less sure.", "ωB97M-V": 2.36, "PBE0-D3(BJ)": 2.6, "r²SCAN-D4": 3.01, "B2GP-PLYP-D3(BJ)": 2.61, "CCSD(T)": 2.5}, {"member": "RuCl2(CO)2", "ωB97M-V": 3.25, "PBE0-D3(BJ)": 3.2, "r²SCAN-D4": 3.16, "B2GP-PLYP-D3(BJ)": 3.32, "CCSD(T)": 3.29}, {"member": "PtCl2(CO)2", "ωB97M-V": 1.79, "PBE0-D3(BJ)": 1.89, "r²SCAN-D4": 1.98, "B2GP-PLYP-D3(BJ)": 1.81, "CCSD(T)": 1.78}], "agreement": {"margin": 0.05, "all methods": {"on_each_member's_sign": {"agree": 4, "disagree": 0}, "on_each_pair's_order": {"agree": 5, "disagree": 1}}, "PBE0-D3(BJ) against ωB97M-V": {"on_each_member's_sign": {"agree": 4, "disagree": 0}, "on_each_pair's_order": {"agree": 6, "disagree": 0}, "mean_difference": 0.0925, "mean_absolute_difference_as_percent_of_the_mean_size": 4.6, "mean_absolute_difference_in_changes_between_members_as_percent_of_their_mean_size": 18.7}, "r²SCAN-D4 against ωB97M-V": {"on_each_member's_sign": {"agree": 4, "disagree": 0}, "on_each_pair's_order": {"agree": 5, "disagree": 1}, "mean_difference": 0.21, "mean_absolute_difference_as_percent_of_the_mean_size": 10.1, "mean_absolute_difference_in_changes_between_members_as_percent_of_their_mean_size": 48.7}, "B2GP-PLYP-D3(BJ) against ωB97M-V": {"on_each_member's_sign": {"agree": 4, "disagree": 0}, "on_each_pair's_order": {"agree": 6, "disagree": 0}, "mean_difference": 0.16, "mean_absolute_difference_as_percent_of_the_mean_size": 6.3, "mean_absolute_difference_in_changes_between_members_as_percent_of_their_mean_size": 21.4}, "CCSD(T) against ωB97M-V": {"on_each_member's_sign": {"agree": 4, "disagree": 0}, "on_each_pair's_order": {"agree": 6, "disagree": 0}, "mean_difference": 0.1, "mean_absolute_difference_as_percent_of_the_mean_size": 4.1, "mean_absolute_difference_in_changes_between_members_as_percent_of_their_mean_size": 17.2}}}, {"quantity": "the peak of the total cross section for ionisation by electrons, in Å²", "methods_and_checks": ["The binary-encounter-Bethe (BEB) model, on PySCF's Hartree–Fock orbitals with its threshold moved to DFT's ionisation energy, or on G₀W₀'s levels from ωB97X-D3(BJ). Both have core potentials beyond Ne. On 1 measured peak cross section of a transition metal's compound, BEB on Hartree–Fock's levels is off by 0.30 Å² (2.0%), but that is too few to judge."], "members": [{"member": "MoCl2(CO)2", "BEB on Hartree–Fock's levels": 15.4, "BEB on G₀W₀'s levels": 17.9}, {"member": "FeCl2(CO)2", "BEB on Hartree–Fock's levels": 13.8, "BEB on G₀W₀'s levels": 15.8}, {"member": "RuCl2(CO)2", "BEB on Hartree–Fock's levels": 15.5, "BEB on G₀W₀'s levels": 17.9}, {"member": "PtCl2(CO)2", "BEB on Hartree–Fock's levels": 15.8, "BEB on G₀W₀'s levels": 18.6}], "agreement": {"BEB on G₀W₀'s levels against BEB on Hartree–Fock's levels": {"on_each_member's_sign": {"agree": 4, "disagree": 0}, "on_each_pair's_order": {"agree": 5, "disagree": 0, "too_close_to_tell": 1}, "mean_difference": 2.42, "mean_absolute_difference_as_percent_of_the_mean_size": 16.0, "mean_absolute_difference_in_changes_between_members_as_percent_of_their_mean_size": 41.0}}}, {"quantity": "the mean static electronic polarisability, in Å³", "methods_and_checks": ["ωB97M-V without its VV10 term, in PySCF, with all electrons in x2c-TZVPPall and diffuse functions. The polarisability is the electronic part alone, from the dipole in small static fields. The check that follows covers only the members that are marked as within it. On 16 measured polarisabilities (of hydrides, halides, three metallocenes and OsO4), ωB97M-V is off by a mean of 0.31 Å³ (3.6%), which passes the limit of 6% that was set beforehand, as do its trends."], "members": [{"member": "MoCl2(CO)2", "ωB97M-V": 15.0}, {"member": "FeCl2(CO)2", "ωB97M-V": 12.6}, {"member": "RuCl2(CO)2", "ωB97M-V": 14.2}, {"member": "PtCl2(CO)2", "ωB97M-V": 13.9}]}]}